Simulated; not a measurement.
{"formula": "Ti5Si3", "space_group": "P6_3/mcm", "property": "the elastic constants, and the bulk, shear and Young's moduli", "method": {"name": "small strains, starting from the crystal as relaxed in rev-vdW-DF2", "program": "VASP 6.6.1", "run_in": "rev-vdW-DF2", "as_run": ["VASP strained the relaxed crystal, in rev-vdW-DF2."], "in_general": "The cell is strained slightly along each independent direction, its atoms are relaxed, and the elastic constants are read from the stresses, in the ground state's own method and magnetic order. The moduli are Hill's means for a dense polycrystal at 0 K. They say how a perfect crystal gives at first, and nothing of when it yields or breaks. Our DFT code, VASP or ABINIT gives the forces and stresses, and our own scripts fit the constants to them. Outside our DFT code they also relax the atoms, and they correct VASP's stress for its cutoff."}, "notes": ["VASP strained the relaxed crystal, in rev-vdW-DF2."], "values": {"bulk_modulus_in_GPa": 143, "shear_modulus_in_GPa": 94, "Young's_modulus_in_GPa": 232}, "structure": {"cell": {"a": 7.443, "c": 5.099}, "sites": [["Ti", "4d", "1/3", "2/3", 0], ["Ti", "6g", 0.2495, 0, 0.25], ["Si", "6g", 0.6082, 0, 0.25]], "relaxed_in": "rev-vdW-DF2", "starting_structure": "a measured one from the Crystallography Open Database"}, "notes_on_the_results": {"notes": ["Elastic constants in GPa (atoms relaxed under strains of about 2%, x along a and y in the plane of a and b): C₁₁ = 285, C₁₂ = 115, C₁₃ = 56.1, C₃₃ = 273, C₄₄ = 92.8.", "A polycrystal, by Hill's mean: bulk modulus 143 GPa, shear modulus 94.2 GPa, Young's modulus 232 GPa, Poisson's ratio 0.23."]}, "run_times": {"this_calculation": ["The learned potential PET-OMat, finite-difference Hessian to precondition DFT's relaxation, 4 runs (16 atoms): 8 to 9 s each on 4 vCPUs (AMD EPYC), summing to 35 s.", "VASP, rev-vdW-DF2 relaxation in a fixed cell for the elastic constants, 4 runs (16 atoms, 704 k-points): from 8.2 min (3 steps) to 34 min (5 steps) on 32 vCPUs (AMD EPYC), summing to 75 min.", "Together these used 40 vCPU-hours."]}}